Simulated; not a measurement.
{"formula": "GdCu4Ag", "space_group": "F-43m", "property": "Raman spectrum", "method": {"name": "harmonic modes at Γ, from force constants by displacements in r²SCAN", "program": "The DFT code, with our own scripts for the modes and their symmetries", "known_error": "In our tests on 8 metals, half of 23 measured Raman lines were met within 2.1%, but three were 13 to 15% off."}, "notes": ["The lines' areas aren't calculated.", "The magnetic order has less symmetry than the atoms, and the modes are averaged over its domains, so any splitting that it causes is left out.", "Scattering by magnons is left out.", "The k-points can move a metal's low modes far: in our tests a denser mesh raised one by half in one metal, and made a large imaginary one real in another.", "The remaining notes are on the crystal's structure and ground state.", "r²SCAN can choose the wrong magnetic order in a metal."], "caution": "Some of these results are doubtful; see the notes after them.", "values": {"lines_allowed_by_symmetry": 5, "strongest_line_cm-1": null, "strongest_line_percent_of_area": null, "strongest_line_efficiency_1e-9_per_cm_per_sr": null, "total_efficiency_1e-9_per_cm_per_sr": null, "lines": [{"frequency_cm-1": 106, "symmetry": "T2", "kinetic_energy_and_motion": "Ag 59%, Cu 39%"}, {"frequency_cm-1": 127, "symmetry": "T2", "kinetic_energy_and_motion": "Gd 60%, Ag 20%, Cu 20%"}, {"frequency_cm-1": 160, "symmetry": "E", "kinetic_energy_and_motion": "Cu 100%"}, {"frequency_cm-1": 200, "symmetry": "T2", "kinetic_energy_and_motion": "Cu 92%"}, {"frequency_cm-1": 268, "symmetry": "A1", "kinetic_energy_and_motion": "Cu 100%"}], "optical_modes_by_where_symmetry_allows_them": {"Raman": "A1 + E", "Raman and infrared": "3T2", "neither Raman nor infrared": "T1"}}, "structure": {"cell": {"a": 7.114}, "sites": [["Gd", "4a", 0, 0, 0], ["Cu", "16e", 0.6237, 0.6237, 0.6237], ["Ag", "4c", 0.25, 0.25, 0.25]], "relaxed_in": "r²SCAN", "starting_structure": "a calculated one from the Open Quantum Materials Database"}, "ground_state": {"method": "r²SCAN", "program": "dft", "energy_above_hull_meV_per_atom": 0, "magnetic_order": "antiferromagnetic", "kind_of_order_is_decided_in_this_method": false}, "notes_on_the_results": {"notes": ["In r²SCAN the crystal has no gap, so any laser would be in resonance.", "A separate calculation of its harmonic spectrum, by frozen waves, found no imaginary mode at its own wavevectors.", "The remaining notes are on the crystal's structure and ground state.", "The magnetic order is undecided, since the lowest states are too close to rank with confidence."]}, "run_times": {"this_property": ["r²SCAN finite-difference Γ-point phonons with their ground state (12 atoms, 490 k-points, spin-polarised): 27 min on 16 vCPUs (Intel Xeon)."]}}